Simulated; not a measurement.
{"defect": "interstitial H", "place": "1.6 Å into the amorphous La₂O₃ from interface 2, amorphous La₂O₃ over amorphous SiO₂", "stack": "amorphous La₂O₃ on amorphous SiO₂", "series": ["interstitial H in a stack of amorphous La₂O₃ on amorphous SiO₂, by its depth at interface 2, amorphous La₂O₃ over amorphous SiO₂"], "model": "The clean cell has 195 atoms and is 11.0 × 11.0 Å in the plane. It repeats 13 Å of amorphous La₂O₃ and 13 Å of amorphous SiO₂, with no vacuum. The periodic stack has 13 Å of amorphous La₂O₃ and 13 Å of amorphous SiO₂, with two abrupt interfaces and no hydrogen. Both glasses were melted and quenched together, with walls to keep their cations from mixing, on the learned potential NEP89, and then annealed on the learned potential PET-MAD, while a restraint kept the layers from polarising along the normal. This one was chosen from 8 that r²SCAN relaxed, by their energies, gaps, built-in fields and odd coordinations. r²SCAN aged it by keeping whichever of 280 local disturbances lowered it, and relaxed its atoms and its period at a fixed area. It is one model of many possible local structures.", "method": "Plane-wave PAW DFT in our DFT code, with waves that fade out about a cutoff of 510 eV and end at 561, the one k-point (¼, ¼, ¼) and 0.01 eV of Gaussian smearing. The meta-GGA r²SCAN and the screened hybrid HSE06 each relaxed all the atoms, at a fixed lattice. The learned potential PET-MAD, which knows no charge, relaxed 70 starts near this site and proposed 24 forms. Rough neutral single points, and then the relaxed states' orbitals, suggested which charges could be stable with the Fermi level between about -0.3 and 5.0 eV on HSE06's scale below. No charge past ±4 was tried, nor past ±2 in a cell that differs from the clean one only by an O atom or an added H. r²SCAN relaxed the likeliest forms, and some that were built by rule, with the charge +1, 0, −1 or −2. In each charge that it held, it also relaxed any new form among the lowest two that another learned potential found from those forms and 32 or more distortions. That search had two rounds, whose starts and forms are counted together, repeats included. The second had more and other distortions, and handed up to twice as many forms to r²SCAN. HSE06 relaxed the lowest of them and further starts, with the charge +1, 0 or −1. Each charge's lowest state was then solved again, in every functional, with a free spin and a search for lower electronic states. A charge counts only if it stays at the defect. Its periodic images are removed by this study's own solution of Komsa and Pasquarello's model, with a Gaussian charge and a fitted dipole between layers of calculated permittivity, lined up at the far atoms. As a check, HSE06 relaxed each state again in a cell of twice the area, without that search. A layer's band edges are calculated apart, in the same functional on a k-mesh, and lined up by the potential at its inner atoms. They are the bulk material's, and lack a thin layer's confinement, though a monolayer's are those of the lone sheet. A crystal's have r²SCAN's shift from spin–orbit coupling, which nothing else has, and a glass's lie in the tails of its bands. No energy has vibrations or temperature.", "known_errors": "Against 10 measured levels of dangling bonds at Si and SiC under SiO₂, HSE06 was 0.58 eV off on average (28% of the gap). That failed our check, as it did no better between like cases than predicting no change. On Si its +1/0 levels were on average 0.31 eV too low (28%), and its 0/−1 levels 0.13 eV too high (12%). On SiC those of a C adatom over a second-layer C, which may not be the measured centre, were 2.01 eV too high (62%). Against 46 measured levels of main-group defects in bulk crystals, placed in the middle of such stacks' channels, HSE06 gave a value for 43, and was 0.13 eV off on average (7% of the gap). That missed our marks, but beat predicting no change between like cases. Against 24 measured levels of transition metals placed likewise, HSE06 was 0.18 eV off on average (13% of the gap). That passed our check. Against 9 measured levels in insulators, which are less surely assigned, HSE06 gave a value for 7, and was 0.54 eV off on average (8% of the insulator's calculated gap), mostly too low. That missed our marks, but beat predicting no change between like cases. Against 36 measured valence offsets at insulators, HSE06 was 0.73 eV off on average (36% of their size), mostly too low. That missed our marks, but beat predicting no change between like cases. HSE06's isotropic hyperfine couplings were a median of 22% from 9 measured ones. That missed our marks, but beat predicting no change between like cases. A 4×4 k-mesh moved r²SCAN's formation energies of seven defects by up to 0.03 eV (about 1%) in a stack on Si that is 12 Å wide, and a Si vacancy's by 0.18 eV (about 5%) in one of 11 Å. The search for forms had one round unless the method says two, and it can miss a lower one, above all in a glass. After one round, a harder search put some charge over 0.1 eV lower in r²SCAN in 18 of 70 random defects, by 0.55 eV on average (19% of those formation energies) and up to 1.3. After two, a third round did so in 8 of 50 others, by 0.47 eV on average (23% of those formation energies) and up to 1.0. A state with fewer than two unpaired electrons had our DFT code's light search for lower electronic states, and its standard one lowered none of 180 such states. In 139 defects, VASP's r²SCAN levels on the same structures differed by 0.02 eV on average (0.8% of the first layer's HSE06 gap).", "notes": ["In charge 0 the atoms ended in different forms in HSE06 and r²SCAN, so part of their difference is one of structure.", "In HSE06's charge 0 the H is no atom or hydride, but still a proton on an anion, and each electron beyond charge +1 lies on the stack's own atoms beside it."], "conventions": "Edges, levels and orbitals count from each functional's own valence edge of amorphous La₂O₃, where that layer comes nearest to the defect. A formation energy has the Fermi level there, and exchanges atoms with H₂ molecules. Atoms keep their numbers in the clean stack. The near atoms' places count from the defect's centre, with z across the layers. Each is at its periodic image nearest that, so a bond may cross the cell's edge. An IAO charge is an atom's charge in our DFT code's intrinsic atomic orbitals. A distortion includes any shift of whole layers against each other, which so small a cell can exaggerate.", "band_edges_eV": {"HSE06": {"amorphous La₂O₃": {"valence": 0.0, "conduction": 4.72}, "amorphous SiO₂": {"valence": -2.14, "conduction": 5.33}}, "HISS": {"amorphous La₂O₃": {"valence": 0.0, "conduction": 5.35}, "amorphous SiO₂": {"valence": -2.43, "conduction": 6.11}}, "TASK": {"amorphous La₂O₃": {"valence": 0.0, "conduction": 4.85}, "amorphous SiO₂": {"valence": -2.21, "conduction": 6.29}}, "r²SCAN": {"amorphous La₂O₃": {"valence": 0.0, "conduction": 3.73}, "amorphous SiO₂": {"valence": -2.01, "conduction": 4.35}}}, "lowest held charges as the Fermi level rises through the gap of amorphous La₂O₃": {"HSE06": ["+1", "−1"], "HISS": ["+1", "−1"], "TASK": ["+1", "−1"], "r²SCAN": ["+1", "−1"]}, "charge_transition_levels": [{"charges": "+1/0", "eV": {"HSE06": 4.17, "HISS": 4.7, "TASK": 3.89, "r²SCAN": 3.77}, "against amorphous La₂O₃": {"in the gap": ["HSE06", "HISS", "TASK"], "over the conduction edge": ["r²SCAN"]}, "in_HSE06": {"both_charges_can_be_the_lowest": false, "from the edges of amorphous La₂O₃, eV": {"over_valence": 4.17, "under_conduction": 0.55}, "from the edges of amorphous SiO₂, eV": {"over_valence": 6.31, "under_conduction": 1.16}, "at the fixed atoms of charge 0": {"vertical_level_eV": 3.11, "relaxation_energy_eV": 1.06}, "eV in a cell of twice the area": 4.16}}, {"charges": "+1/−1", "eV": {"HSE06": 3.22, "HISS": 3.72, "TASK": 2.62, "r²SCAN": 2.46}, "against amorphous La₂O₃": {"in the gap": ["HSE06", "HISS", "TASK", "r²SCAN"]}, "in_HSE06": {"both_charges_can_be_the_lowest": true, "mass_weighted_distortion_angstrom_root_u": 11.4, "note": "The two charges differ in their bonds, so the distortion and any relaxation energy include that rebonding, which may have a barrier.", "from the edges of amorphous La₂O₃, eV": {"over_valence": 3.22, "under_conduction": 1.5}, "from the edges of amorphous SiO₂, eV": {"over_valence": 5.36, "under_conduction": 2.11}, "eV in a cell of twice the area": 3.2}}, {"charges": "0/−1", "eV": {"HSE06": 2.27, "HISS": 2.74, "TASK": 1.34, "r²SCAN": 1.15}, "against amorphous La₂O₃": {"in the gap": ["HSE06", "HISS", "TASK", "r²SCAN"]}, "in_HSE06": {"both_charges_can_be_the_lowest": false, "note": "The two charges differ in their bonds, so the distortion and any relaxation energy include that rebonding, which may have a barrier.", "from the edges of amorphous La₂O₃, eV": {"over_valence": 2.27, "under_conduction": 2.46}, "from the edges of amorphous SiO₂, eV": {"over_valence": 4.4, "under_conduction": 3.07}, "at the fixed atoms of charge −1": {"vertical_level_eV": -0.17, "relaxation_energy_eV": 2.44}, "eV in a cell of twice the area": 2.24}}], "U = E(q+1) + E(q−1) − 2E(q), in eV, by q": {"0": {"HSE06": -1.91, "HISS": -1.95, "TASK": -2.55, "r²SCAN": -2.62}}, "charge_states": [{"charge": "+1", "formation_energy_eV": {"HSE06": -3.39, "HISS": -3.94, "r²SCAN": -2.6}, "in_HSE06": {"net_spin_moment_mu_B": 0, "atoms": [{"atom": "H196", "bonds_angstrom": {"O137": 0.968, "La6": 2.775}, "bond_angles_degrees": [90.2], "iao_charge": 0.36}], "new_bonds_angstrom": {"La6–O176": 2.72, "La6–H196": 2.78, "O137–H196": 0.97}, "largest_move_of_a_host_atom_angstrom": {"within 5 Å": 0.42, "beyond": 0.17}, "included_correction_for_periodic_images_eV": 0.02, "near_atoms_angstrom": {"H196": [-0.17, -0.04, -0.04], "O137": [-0.68, -0.31, 0.73], "O53": [1.53, -0.71, -1.23], "O191": [-1.2, 0.56, -2.22], "O189": [-0.42, 2.64, -0.73], "La6": [0.15, -2.7, -0.78], "La22": [-0.3, 2.33, 1.77], "La16": [0.97, -1.25, 2.63], "Si122": [-1.55, 2.08, -1.73], "Si112": [1.95, -0.04, -2.63], "O76": [1.68, -2.74, 0.99], "La29": [-3.24, 0.31, 0.88], "O57": [1.57, 1.48, -2.79], "O195": [1.01, 0.98, 3.24], "La30": [1.96, 3.02, -1.1], "O170": [-3.0, 2.08, -1.02], "O87": [3.41, -0.5, 1.83]}}, "change of HSE06's formation energy in a cell of twice the area, eV": 0.03, "higher_forms_without_the_electronic_search": {"r²SCAN": [{"eV_higher": 0.28, "net_spin_moment_mu_B": 0, "new_bonds_angstrom": {"La6–O176": 2.81, "O137–H196": 0.98}, "broken_bonds_angstrom": {"La22–O137": 3.47}}, {"eV_higher": 0.61, "net_spin_moment_mu_B": 0, "new_bonds_angstrom": {"La2–O160": 3.07, "La6–H196": 2.48, "La13–O184": 3.08, "O39–H196": 1.0}, "broken_bonds_angstrom": {"La22–O137": 3.6}}, {"eV_higher": 0.85, "net_spin_moment_mu_B": 0, "new_bonds_angstrom": {"La2–O160": 2.87, "La18–H196": 2.64, "O71–H196": 0.98}, "broken_bonds_angstrom": {"La16–O87": 3.41, "La27–O55": 3.67}}]}}, {"charge": "0", "formation_energy_eV": {"HSE06": 0.79, "HISS": 0.75, "r²SCAN": 1.17}, "in_HSE06": {"net_spin_moment_mu_B": 1, "atoms": [{"atom": "H196", "bonds_angstrom": {"O137": 0.971, "La6": 2.748}, "bond_angles_degrees": [92.9], "iao_charge": 0.36}, {"atom": "La29", "bonds_angstrom": {"O71": 2.318, "O58": 2.397, "O75": 2.408, "O170": 2.642, "O137": 2.666, "O194": 2.963}, "iao_charge": 0.98, "iao_charge_in_the_clean_stack": 1.1}, {"atom": "La2", "bonds_angstrom": {"O41": 2.266, "O139": 2.423, "O193": 2.465, "O39": 2.493, "O71": 2.516}, "iao_charge": 0.95, "iao_charge_in_the_clean_stack": 1.09}], "new_bonds_angstrom": {"La6–O176": 2.85, "La6–H196": 2.75, "O137–H196": 0.97}, "largest_move_of_a_host_atom_angstrom": {"within 5 Å": 0.55, "beyond": 0.26}, "hirshfeld_spins": {"La29": 0.32, "La2": 0.28, "La6": 0.12}, "hyperfine_couplings_MHz": [{"atom": "La29", "isotope": "La-139", "isotropic": 385.7, "principal_values": [359.2, 366.2, 431.6]}, {"atom": "La2", "isotope": "La-139", "isotropic": 363.4, "principal_values": [336.8, 340.4, 413.0]}, {"atom": "La6", "isotope": "La-139", "isotropic": 66.7, "principal_values": [57.5, 58.7, 83.9]}, {"atom": "O194", "isotope": "O-17", "isotropic": -14.2, "principal_values": [-16.7, -13.1, -12.8]}], "localised_orbitals": [{"eV": 3.65, "spin": "up", "filling": 1.0, "share_on_the_near_atoms": 0.42, "largest_shares": {"La29": 0.27, "La2": 0.23, "La6": 0.07, "O39": 0.07}}], "included_correction_for_periodic_images_eV": 0.0, "near_atoms_angstrom": {"H196": [0.0, 0.0, 0.0], "O137": [-0.52, -0.17, 0.8], "O53": [1.48, -0.68, -1.24], "O191": [-1.25, 0.56, -2.22], "La6": [0.02, -2.66, -0.71], "O189": [-0.43, 2.65, -0.73], "La22": [-0.26, 2.33, 1.76], "La16": [1.02, -1.22, 2.63], "Si122": [-1.56, 2.08, -1.72], "Si112": [1.89, -0.01, -2.64], "La29": [-3.16, 0.24, 0.88], "O76": [1.65, -2.72, 1.0], "O57": [1.51, 1.51, -2.8], "O195": [1.2, 1.07, 3.21], "O170": [-2.99, 2.1, -0.99], "La30": [1.96, 3.06, -1.11], "O87": [3.36, -0.53, 1.82], "O58": [-2.27, 1.31, 2.83], "O39": [-1.44, -3.94, 0.68], "O71": [-3.98, -1.21, 2.49], "O194": [-4.79, -0.6, -1.45], "La2": [-3.81, -3.37, 1.2], "O75": [-5.02, 1.76, 0.89], "O139": [4.8, -3.02, 1.33], "O41": [-3.26, -4.47, 3.1], "O193": [-4.19, -5.47, -0.04]}}, "change of HSE06's formation energy in a cell of twice the area, eV": 0.01, "higher_forms_without_the_electronic_search": {"r²SCAN": [{"eV_higher": 0.2, "net_spin_moment_mu_B": 1, "new_bonds_angstrom": {"La16–H196": 2.58, "O137–H196": 0.99}}, {"eV_higher": 0.34, "net_spin_moment_mu_B": 1, "new_bonds_angstrom": {"La2–H196": 2.41, "La6–H196": 2.48, "O39–H196": 1.01}}]}}, {"charge": "−1", "formation_energy_eV": {"HSE06": 3.05, "HISS": 3.5, "r²SCAN": 2.32}, "in_HSE06": {"net_spin_moment_mu_B": 0, "atoms": [{"atom": "H196", "bonds_angstrom": {"La29": 2.329, "La2": 2.405, "La6": 2.51}, "bond_angles_degrees": [102.2, 114.3, 116.1], "iao_charge": -0.3}], "new_bonds_angstrom": {"La2–H196": 2.41, "La6–H196": 2.51, "La29–H196": 2.33}, "largest_move_of_a_host_atom_angstrom": {"within 5 Å": 0.36, "beyond": 0.18}, "localised_orbitals": [{"eV": 0.29, "spin": "both", "filling": 1.0, "share_on_the_near_atoms": 0.75, "largest_shares": {"H196": 0.48}}], "included_correction_for_periodic_images_eV": 0.03, "near_atoms_angstrom": {"O137": [-0.68, -0.3, 1.14], "O53": [1.56, -0.61, -1.29], "La6": [-0.18, -2.26, -0.57], "O191": [-1.2, 0.52, -2.24], "O189": [-0.41, 2.61, -0.73], "La22": [-0.24, 2.23, 1.74], "La16": [0.94, -1.18, 2.66], "Si122": [-1.53, 2.04, -1.71], "H196": [-2.61, -1.79, -0.17], "La29": [-3.03, 0.22, 0.93], "O76": [1.55, -2.61, 1.02], "Si112": [1.93, 0.05, -2.69], "O57": [1.53, 1.57, -2.87], "O195": [1.2, 1.13, 3.29], "O170": [-2.97, 2.02, -0.99], "La30": [1.96, 3.07, -1.11], "O87": [3.37, -0.52, 1.81], "La2": [-3.78, -3.38, 1.2]}}, "change of HSE06's formation energy in a cell of twice the area, eV": -0.02, "higher_forms_without_the_electronic_search": {"HSE06": [{"eV_higher": 0.08, "net_spin_moment_mu_B": 0, "new_bonds_angstrom": {"La2–H196": 2.62, "La8–O81": 2.53, "La13–O76": 2.72, "La13–O176": 2.93, "La14–O41": 2.43, "La19–O168": 2.64, "La23–H196": 2.62, "La28–H196": 2.66}, "broken_bonds_angstrom": {"La8–O168": 3.35, "La10–O195": 3.52, "La13–O41": 4.66, "La14–O76": 3.57, "La23–O81": 3.53}}], "r²SCAN": [{"eV_higher": 0.06, "net_spin_moment_mu_B": 0, "new_bonds_angstrom": {"La2–H196": 2.61, "La8–O81": 2.51, "La13–O76": 2.68, "La13–O176": 2.92, "La14–O41": 2.43, "La23–H196": 2.65, "La28–H196": 2.67, "La35–O178": 2.87}, "broken_bonds_angstrom": {"La8–O168": 3.2, "La13–O41": 4.67, "La14–O76": 3.57, "La20–O73": 3.37, "La23–O81": 3.5}}, {"eV_higher": 0.39, "net_spin_moment_mu_B": 0, "new_bonds_angstrom": {"La17–O85": 2.73, "La18–H196": 2.5, "La23–H196": 2.68, "La28–H196": 2.51}, "broken_bonds_angstrom": {"La23–O81": 3.3, "La28–O85": 3.59}}, {"eV_higher": 1.35, "net_spin_moment_mu_B": 0, "new_bonds_angstrom": {"La6–O176": 2.7, "La6–H196": 2.39, "La8–O81": 3.05, "La13–H196": 2.4, "La16–H196": 2.25}, "broken_bonds_angstrom": {"La6–O137": 3.3}}, {"eV_higher": 2.35, "net_spin_moment_mu_B": 0, "new_bonds_angstrom": {"La8–O81": 2.53, "La13–O76": 2.8, "La13–O176": 3.13, "La14–O41": 2.43, "O137–H196": 0.97}, "broken_bonds_angstrom": {"La8–O168": 3.19, "La13–O41": 4.66, "La14–O76": 3.37, "La22–O137": 3.31, "La23–O81": 3.56}}]}}], "charges_tried_and_not_held": {"r²SCAN": {"−2": "an electron lay in the stack's own empty states, wholly or in part"}}, "agreement_of_the_functionals": {"formation_energies_of_one_sign": "3 of 3"}, "run_times": ["r²SCAN relaxation in our DFT code, 27 runs (195 to 196 atoms): 94 to 3,747 s each on 16 vCPUs (AMD EPYC, Intel Xeon, Intel Xeon 6975P-C, Intel Xeon Platinum 8488C).", "search of the defect's forms with the learned potential PET-MAD, 2 runs (196 atoms): 253 to 275 s each on 16 vCPUs (AMD EPYC).", "r²SCAN single point with a search for lower states in our DFT code, 4 runs (195 to 196 atoms): 114 to 432 s each on 16 vCPUs (AMD EPYC, Intel Xeon).", "r²SCAN rough single points on the proposed forms in our DFT code, 3 runs (196 atoms): 131 to 177 s each on 16 vCPUs (AMD EPYC, Intel Xeon 6975P-C).", "relaxations with a learned potential, and not DFT, 6 runs (196 atoms): 7 to 12 s each on one shared H100.", "HSE06 relaxation in our DFT code, 5 runs (195 to 196 atoms): 438 to 4,652 s each on 16 vCPUs (AMD EPYC, Intel Xeon).", "HSE06 single point with a search for lower states in our DFT code (195 atoms): 28 s on one H200.", "HSE06 single point with a search for lower states in our DFT code, 5 runs (196 atoms): 586 to 1,152 s each on 32 vCPUs (AMD EPYC, Intel Xeon).", "HISS single point with a search for lower states in our DFT code, 3 runs (196 atoms): 527 to 855 s each on 32 vCPUs (AMD EPYC, Intel Xeon).", "HISS single point with a search for lower states in our DFT code (195 atoms): 43 s on one H200.", "TASK single point with a search for lower states in our DFT code, 4 runs (195 to 196 atoms): 116 to 197 s each on 16 vCPUs (AMD EPYC, Intel Xeon).", "HSE06 relaxation in our DFT code, 4 runs (390 to 391 atoms): 36 to 95 s each on one H100."]}